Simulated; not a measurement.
{"formula": "AgAu2SiTe4", "space_group": "I-42m", "property": "Bader charges", "method": {"name": "r²SCAN+rVV10, with Bader's analysis of the density", "program": "our DFT code", "known_error": "In our tests on over 100 crystals, our DFT code's and VASP's mean charges of an element differed by 0.01 e in the median, and by about 0.3 e at most, in perchlorates, where our DFT code's match a calculation with all the electrons."}, "notes": ["A Bader charge is not an oxidation state: in a salt it's usually smaller, and in an alloy it also counts how the atoms share the space.", "Our own script averages the atoms' charges, and gives any maximum of the density on a bond between two like atoms of a non-metal or metalloid to those atoms.", "Electrons between the atoms, as in an electride, count as an atom's unless the density has a maximum there.", "The values leave out spin–orbit coupling."], "structure": {"cell": {"a": 6.218, "c": 12.159}, "sites": [["Ag", "2a", 0, 0, 0], ["Au", "4d", 0, 0.5, 0.25], ["Si", "2b", 0, 0, 0.5], ["Te", "8i", 0.2357, 0.2357, 0.378]], "relaxed_in": "r²SCAN+rVV10", "starting_structure": "a calculated one from the Alexandria database"}, "values": {"mean_charges_e": {"Ag": 0.14, "Au": -0.25, "Si": 0.76, "Te": -0.1}, "mean_basin_volumes_Å3": {"Ag": 24.6, "Au": 28.4, "Si": 17.7, "Te": 34.0}}, "ground_state": {"method": "r²SCAN+rVV10", "program": "our DFT code", "energy_above_hull_meV_per_atom": 76, "magnetic_order": "none"}, "run_times": {"this_property": ["Our DFT code, r²SCAN+rVV10 single point with Bader charges (8 atoms, 392 k-points): 37 s on 4 vCPUs (AMD EPYC)."]}}